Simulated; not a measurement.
{"formula": "Mn2Ge3O8", "space_group": "C2/m", "property": "band gap and magnetic moments under pressure", "method": {"name": "r²SCAN+U (U = 1.7 eV on Mn), from cells of slightly less and more volume with the shape and atoms relaxed, at 0 K", "program": "dft", "known_error": "In our tests of r²SCAN on nine mostly stiff crystals without moments, the gap's dE/d ln V was on average 1.0 eV from the measured one and its dE/dP 7 meV per GPa, though a soft crystal's error per GPa can be many times that, and those tests say nothing of a magnet's slopes."}, "notes": ["The remaining notes are on the crystal's structure and ground state.", "In our tests on oxides of divalent Mn or Ni, the gap in r²SCAN with a U was mostly too narrow, by up to 1.8 eV.", "r²SCAN+U can choose the wrong magnetic order, or give one to a crystal that really has none."], "values": {"gap_slope_with_pressure_meV_per_GPa": 22.6, "gap_slope_with_log_volume_eV": -3.65, "least_direct_gap_slope_with_log_volume_eV": -3.65, "log_moment_slope_with_log_volume": 0.04, "hydrostatic_bulk_modulus_GPa": 161}, "structure": {"cell": {"a": 10.498, "b": 5.771, "c": 4.881, "beta": 109.36}, "sites": [["Mn", "4i", 0.2809, 0, 0.8461], ["Ge", "2a", 0, 0, 0], ["Ge", "4h", 0, 0.2629, 0.5], ["O", "4i", 0.1007, 0, 0.4046], ["O", "4i", 0.3935, 0, 0.5618], ["O", "8j", 0.1067, 0.2236, 0.8926]], "relaxed_in": "r²SCAN+U (U = 1.7 eV on Mn)", "starting_structure": "a calculated one from the Alexandria database"}, "ground_state": {"method": "r²SCAN+U", "program": "dft", "energy_above_hull_meV_per_atom": 4, "band_gap_eV": 2.29, "magnetic_order": "antiferromagnetic"}, "notes_on_the_results": {"notes": ["With 2% less and more volume (steps of 0.02 in ln V), and the shape and atoms relaxed, in the same magnetic order, the pressure changes by +3.41 and −3.05 GPa, which is a bulk modulus of 161 GPa. Each 1% of volume changes a by 0.33%, b by 0.27% and c by 0.27%, and the angles too.", "The r²SCAN+U gap changes by +72 meV when squeezed and by −74 meV when stretched, so dE/d ln V is −3.65 eV and dE/dP is 22.6 meV per GPa.", "The gap stays direct, so the least direct gap has nearly the same slope.", "The integral of the spin density's size, which is 0.76 μB per atom, changes by −0.08% when squeezed and by +0.08% when stretched, so d ln m/d ln V is 0.04."]}, "run_times": {"this_property": ["r²SCAN+U relaxation in a fixed cell, 7 runs (26 atoms, 160 k-points, spin-polarised): from 42 s (2 steps) to 79 s (4 steps) on 16 vCPUs (AMD EPYC), summing to 7.5 min.", "r²SCAN+U single point with band energies, 3 runs (26 atoms, 160 k-points, bands at 50 k-points, spin-polarised): 28 to 44 s each on 16 vCPUs (AMD EPYC), summing to 1.7 min.", "Together these used 2.4 vCPU-hours."]}}